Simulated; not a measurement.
{"formula": "Na2TcBr6", "space_group": "P2_1/c", "property": "refractive index and optical absorption", "method": {"name": "r²SCAN+rVV10 by independent particles, moved to HSE06's gap, without excitons, local fields, phonons or spin–orbit coupling", "program": "dft", "known_error": "We have no test on magnets, and in our tests on 54 other crystals with direct gaps over 1.2 eV, it missed the refractive index measured below the gap by 3% on average."}, "notes": ["In a magnet one shift for all transitions is crude, and those within an ion's own shell, which colour many such crystals, are missing.", "The onsets share the error of HSE06's gap. In our one test on a magnet of a 4d or 5d metal HSE06's gap was about 2 eV wider than the measured one, and in 44 magnetic insulators of 3d metals it missed by 0.7 eV on average.", "Coordinates of k are in the reciprocal axes of the conventional cell.", "The remaining notes are on the crystal's structure and ground state.", "Without a U, the gap in r²SCAN+rVV10 of a compound with moments on an open d shell can be several times too narrow.", "r²SCAN+rVV10 can choose the wrong magnetic order, or give one to a crystal that really has none."], "values": {"refractive_index_at_long_wavelengths": 2.12, "electronic_permittivity": 4.5, "refractive_index_at_589_nm": 2.29, "refractive_index_at_589_nm_by_polarisation": {"along a": 2.26, "along b": 2.3, "perpendicular to the ab plane": 2.3}, "birefringence_at_long_wavelengths": 0.023, "birefringence_at_589_nm": 0.036, "abbe_number": 6.8, "onset_of_direct_absorption_at_1_per_μm_eV": 2.86, "onset_above_band_gap_eV": 0.14, "onset_of_direct_absorption_at_10_per_μm_eV": 2.98, "direct_absorption_at_589_nm_per_μm": 0, "efficiency_of_an_ideal_solar_cell_0.5_μm_thick_by_direct_absorption_percent": 6.1}, "structure": {"cell": {"a": 6.794, "b": 7.207, "c": 11.917, "beta": 123.25}, "sites": [["Na", "4e", 0.2979, 0.0951, 0.7599], ["Tc", "2a", 0, 0, 0], ["Br", "4e", 0.1189, 0.025, 0.2406], ["Br", "4e", 0.2303, 0.7023, 0.0547], ["Br", "4e", 0.3586, 0.1865, 0.057]], "relaxed_in": "r²SCAN+rVV10", "starting_structure": "a calculated one from the Alexandria database"}, "ground_state": {"method": "r²SCAN+rVV10", "program": "dft", "energy_above_hull_meV_per_atom": 0, "magnetic_order": "antiferromagnetic"}, "notes_on_the_results": {"notes": ["Every transition is moved up by 0.96 eV, which makes the least direct gap 2.78 eV, as in HSE06. The band gap in HSE06 is 2.73 eV, and without phonons nothing is absorbed between the two.", "The transition across r²SCAN+rVV10's least direct gap, at the zone-boundary point k = (0, 0, 0.5), is weak: its Kane energy 2|p|²/m is 0.02 eV, as a mean over polarisations. No transition at that point up to 3.0 eV higher has a mean Kane energy of 1 eV.", "The polarisations' onsets lie close together: their spread, from where one reaches 1 per μm to where all do, is 0.05 eV.", "Up to 10 eV, the mean ε₂, smoothed by 0.1 eV, has peaks of 4.3 at 3.4 eV, 4.3 at 4.2 eV, 3.4 at 6.0 eV and 3.0 at 6.7 eV.", "Sunlight (AM1.5G) offers 3.7 mA/cm² above the band gap of 2.73 eV, of which a film 500 nm thick on a mirror, with no reflection at its front, absorbs 2.8 by direct transitions. With only the radiative loss of a perfect absorber with that gap, a film's efficiency would be 6.1%."]}, "run_times": {"this_property": ["HSE06 single point with band energies (18 atoms, 18 k-points, bands at 9 k-points, spin-polarised): 70 s on 16 vCPUs (Intel Xeon).", "r²SCAN+rVV10 single point with independent-particle optics (18 atoms, 90 k-points, 45-point k-mesh for the optics, 173 bands, k·p interpolation between the k-points, spin-polarised): 75 s on 16 vCPUs (AMD EPYC).", "r²SCAN+rVV10 single point with independent-particle optics (18 atoms, 90 k-points, 1 k-point for the optics, 43 empty bands, spin-polarised): 67 s on 16 vCPUs (AMD EPYC).", "Together these used 57 vCPU-minutes."]}}